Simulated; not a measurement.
{"formula": "HgO2", "space_group": "C2/m", "property": "lattice thermal conductivity", "of": {"temperature_K": 600}, "method": {"name": "the phonons' Boltzmann equation with three-phonon, four-phonon and isotope scattering, and wave-like tunnelling between branches, on forces from r²SCAN+rVV10", "program": "The DFT code, phono3py 4.13 and FourPhonon 1.3, with our own scripts for the force constants", "known_error": "In our tests near 300 K, some in PBEsol, crystals that were too anharmonic for this method or had imaginary modes came out at 0.3 to 4 times the measured value."}, "notes": ["Wavevectors q are in the reciprocal axes of the conventional cell.", "The values leave out spin–orbit coupling.", "The remaining notes are on the crystal's structure and ground state.", "A real form can lie above another if it is made at high pressure or temperature. DFT can also misrank two forms, as r²SCAN puts rutile above anatase, and hcp Co above bcc."], "caution": "Some of these results are doubtful; see the notes after them.", "values": {"conductivity_W_per_m_K": null}, "structure": {"cell": {"a": 4.685, "b": 4.915, "c": 4.093, "beta": 115.03}, "sites": [["Hg", "2a", 0, 0, 0], ["O", "4i", 0.4796, 0, 0.313]], "relaxed_in": "r²SCAN+rVV10", "starting_structure": "a measured one from the Crystallography Open Database"}, "ground_state": {"method": "r²SCAN+rVV10", "program": "dft", "energy_above_hull_meV_per_atom": 320, "magnetic_order": "none"}, "notes_on_the_results": {"notes": ["The conductivity isn't settled, since at 600 K the calculated widths of its phonons are on average 25.6% of their frequencies, counting none as over 100%, and we trust this perturbation theory only up to 8%. Without four-phonon scattering, whose calculated rates are unsure once they are so high, the mean width would be 10.1%. The fitted force constants give no imaginary phonon.", "The solution itself came to 2.49 W/(m K), as a mean over directions. That and the figures below may be far off, and count as no values. In our tests, crystals that were too anharmonic mostly came out at 0.4 to 0.9 times their measured conductivities, but CuI at 4 times. The force constants were fitted to the forces in 162 randomly displaced supercells, with Born charges found by perturbation theory with r²SCAN.", "By direction, the solution came to 2.81 W/(m K) along a, 0.79 along b and 2.01 along c, and its principal values are 0.79, 1.08 and 5.61. The lowest lies along b. Across weak bonds the value is the least sure: in three layered crystals, other random supercells moved it by 11 to 24%, and the ratio of the best direction to the worst by up to 37%. The middle principal value, 1.08, may be too high, since 30% of it is tunnelling between modes, which this method overestimates across weakly bound chains or molecules.", "The heat capacity is 2.72 MJ/(m³ K). In displacements as large as classical thermal motion's, the cubic forces are 27% of the harmonic ones. The strongest bonds set that figure, which says little of a loosely held atom. Over all the modes, most of which carry little heat, the phonons' widths are on average 25.6% of their frequencies, and would be 10.1% without four-phonon scattering. Four-phonon collisions make 32% of the scattering of those that carry the heat.", "Half of the heat is carried by phonons below 58 cm⁻¹, and nine tenths below 231, in a spectrum that reaches 868 and whose widest gap runs from 595 to 845. Half is carried by free paths of over 4.7 nm, in modes that hold 4.1% of the heat capacity. Half is carried by phonons that are faster than 2.8 km/s, and half by those that live longer than 1.6 ps. These medians follow whichever modes still carry the heat, so more scattering can raise them. Those figures are of the mean over directions. In the worst one, half of the heat is carried by modes that hold 2.6% of the heat capacity, and the carriers' velocities have a median component that way of 1.1 km/s, and their lifetimes a median of 1.5 ps. In the best, those are 2.6%, 3.1 km/s and 1.6 ps.", "By frequency, in steps of 50 cm⁻¹ from zero, the shares of the heat are 39, 35, 9, 3, 6, 1, 0, 0, 1 and 3%, with 3% above 500. By branch, counted from the lowest at each wavevector, the first 6 carry 21, 21, 38, 4, 2 and 7%, and the other 3 together 7%.", "These are the 8 modes with the largest shares of the heat on this mesh of 5,070 wavevectors, each with its number of equivalent wavevectors, its frequency, speed and lifetime, and their joint share: branch 3 at q = (1/13, 1/13, 0), ×4, 30 cm⁻¹, 4.6 km/s, 17 ps, 2.2%; branch 3 at q = (1/13, 0, 0), ×2, 28 cm⁻¹, 5.1 km/s, 23 ps, 2.2%; branch 3 at q = (0, 1/13, 1/15), ×4, 27 cm⁻¹, 4.6 km/s, 11 ps, 1.4%; branch 1 at q = (1/13, 0, −1/15), ×2, 8 cm⁻¹, 3.4 km/s, 27 ps, 1.1%; branch 3 at q = (0, 0, 1/15), ×2, 26 cm⁻¹, 4.9 km/s, 12 ps, 1.1%; branch 3 at q = (2/13, 0, −1/15), ×2, 34 cm⁻¹, 4.8 km/s, 14 ps, 0.9%; branch 3 at q = (1/13, 1/13, 1/15), ×4, 53 cm⁻¹, 5.0 km/s, 5.3 ps, 0.6%; branch 3 at q = (2/13, 1/13, −1/15), ×4, 37 cm⁻¹, 4.2 km/s, 7.4 ps, 0.6%. The modes nearest Γ also stand for the longer waves that the mesh misses, so their shares, and those of the lowest frequencies, depend on the mesh. The four-phonon rates are sampled at random, so the lifetime and share of a mode that is scattered mostly that way can be far off.", "It would be the same with one isotope of each element, and 7% lower by relaxation times, which treat every collision as resisting the flow. Tunnelling between modes gives 12% of it, or 0.29 W/(m K), which is left out of the shares of the heat above. Our own correction for the longest sound waves, which phono3py's mesh samples poorly, gives 4% of the conductivity. In grains of 100 nm, whose walls scatter every phonon, it is 2.27 W/(m K), or 91% as much. That includes 0.29 W/(m K) of tunnelling, which was calculated again with the walls' scattering added to the modes' widths. Of the heat in those grains, tunnelling aside, half is carried below 63 cm⁻¹ and nine tenths below 241, and the lowest three branches carry 77%. With tunnelling, the conductivity within such a grain is 2.55 W/(m K) along a, 0.73 along b and 1.86 along c. Tunnelling isn't calculated again for the mean value with one isotope of each element, but is held at 0.29 W/(m K). No value is given without four-phonon scattering, since it came out over three times as high or unphysical, as can happen where a mode has almost no three-phonon decay on the mesh.", "By the fitted force constants, the lowest optical mode at Γ is 123 cm⁻¹, moving the atoms mostly along b, with 100% of its kinetic energy on O; and the lowest mode of the waves that double the cell, at q = (1/2, 1/2, 1/2), is 12 cm⁻¹, with 87% of its kinetic energy on Hg and 13% on O. Under 40 cm⁻¹ the fit can be off by tens of cm⁻¹, and can hide a weak instability. A mode can be low because its atoms are heavy, so these shares needn't show which atom is held most loosely.", "At 600 K its phonons are strongly damped. Heat then also shifts their frequencies, which is left out, and can change the value by a third or more.", "A separate calculation of its harmonic spectrum, by frozen waves, found no imaginary mode at its own wavevectors.", "The remaining notes are on the crystal's structure and ground state.", "The crystal's relaxation moved far from the starting structure.", "Its cell's c ends 16% longer than in the measured structure from which it began, which is beyond the usual error.", "Another structure of this formula, a measured one (COD 1539442) in space group Pbca, lies 18 meV per atom below the crystal.", "At its size, the gap in r²SCAN+rVV10 is typically 20 to 40% too narrow, by our tests, and can be under half the real one."]}, "run_times": {"this_property": ["Drawing of randomly displaced supercells: 2 s on 4 vCPUs (AMD EPYC).", "r²SCAN+rVV10 single point, 40 runs: from 5 s (24 atoms, 24 k-points) to 17 s (30 atoms, 18 k-points) on 16 vCPUs, summing to 5.1 min.", "r²SCAN+rVV10 single point, 126 runs: from 6 s (18 atoms, 24 k-points) to 21 s (30 atoms, 12 k-points) on 4 vCPUs, summing to 24 min.", "r²SCAN DFPT permittivity and Born charges with their ground state (3 atoms, 360 k-points, further k-points of its own for the field's response): 50 s on 4 vCPUs (Intel Xeon).", "phono3py and FourPhonon, phonon Boltzmann transport with three-phonon scattering and randomly sampled four-phonon processes, after a fit of force constants to given forces (3 atoms, 5,070 three-phonon q-points): 7.4 min on 16 vCPUs (AMD EPYC).", "Together these used 5.0 vCPU-hours."]}}